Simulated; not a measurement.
{"material": "amorphous Al₅₃B₃₉Li₈ oxide", "family": "silicate glasses and oxynitrides", "design": {"base": "Al", "second": "B", "second_percent": 39, "third": "Li", "third_percent": 8, "fourth": null, "fourth_percent": 0, "nitrogen": 0}, "nominal_atomic_percent": {"Al": 21.9, "B": 16.12, "Li": 3.31, "O": 58.68}, "method": "One cell of this glass, which learned potentials quenched from the melt and DFT then relaxed. One cell's values scatter about the glass's. Springs kept the hot anions from pairing. So fast a quench leaves more disorder than a real glass has, and the composition may really crystallise or unmix. VASP then calculated the cells in r²SCAN+rVV10 at one k-point, without spin. A cell counts as relaxed if no force is over 0.15 eV/Å. A learned potential proposes how the ions follow a strain or a field, and directions in which it slides are pinned. That can leave one cell's modulus a fifth too high. The moduli are Voigt's averages, an upper bound. Neighbours are counted within 1.32 times the cation's usual distance to its three nearest anions, and their means are over the cations. The mean bond length averages each kind of bond's median. The formation energy is from the elements' crystals and molecules, whose runs had their own cutoff and k-meshes, with no correction. The electrons' responses are plain r²SCAN's. The spectrum is of independent electrons on a finer mesh, with the empty bands raised by HSE06's shift. Tauc's line is fitted where α is 30,000 to 200,000 per cm, and no gap is given where it ends well below the cells' lowest transitions. The index is at 633 nm, from ε∞ in a finite field, with that spectrum's dispersion.", "check_against_measurements": {"summary": "Against measurements on dense films and bulk glasses of oxides and oxynitrides, this method's mean error, and its root-mean-square error in a change, were: density 1% low and 5% (45 cases); Young's modulus 18% low and 21% (29 cases); index 1% high and 3% (34 cases); dielectric constant κ 3% low and 37% (76 cases); Tauc gap 13% low and 23% (31 cases, and 1 with no value). Over amorphous materials of all sorts, they were 1% high and 2% for 50 bond lengths, and 1% high and 13% for 53 coordination numbers. No formation energy or thermal conductivity was compared.", "properties": {"density": {"bar": "met", "least_change_taken_as_resolved": "12%"}, "Young's modulus": {"bar": "missed, with an error in a change of 21% (23% among films), against a bar of 11% and 64% for predicting no change", "least_change_taken_as_resolved": "26%"}, "refractive index": {"bar": "missed, with an error in a change of 4.1% among films, against a bar of 3.5% and 19% for predicting no change", "least_change_taken_as_resolved": "7%"}, "dielectric constant κ": {"bar": "missed, with an error in a change of 37% (45% among films), against a bar of 15% and 90% for predicting no change", "least_change_taken_as_resolved": "57%"}, "Tauc gap": {"bar": "missed, with an error in a change of 23%, against a bar of 9% and 39% for predicting no change", "least_change_taken_as_resolved": "26%"}, "mean bond length": {"bar": "missed, with an error in a change of 2.7% among films, against a bar of 2% and 22% for predicting no change", "least_change_taken_as_resolved": "4%"}, "mean coordination number": {"bar": "missed, with an error in a change of 13% (15% among films), against a bar of 10% and 69% for predicting no change", "least_change_taken_as_resolved": "17%"}}}, "atoms_in_the_cell": {"Al": 22, "B": 17, "Li": 3, "O": 60}, "density_g_per_cm3": 2.61, "youngs_modulus_gpa": 89.783, "mean_coordination": 3.857, "mean_bond_length_angstrom": 1.682, "formation_energy_ev_per_atom": -2.9, "bulk_modulus_gpa": 73.797, "shear_modulus_gpa": 34.606, "failures": [], "structure_from_the_learned_potential": {"cubic_cell_side_angstrom": 10.377, "positions_angstrom": {"Al": [[6.633, 2.406, 3.208], [4.841, 7.688, 1.278], [2.723, 7.503, 6.969], [4.164, 0.788, 4.612], [7.226, 5.597, 2.691], [3.413, 10.316, 9.952], [7.461, 6.544, 0.222], [5.376, 8.766, 6.649], [8.736, 0.079, 4.387], [4.745, 0.1, 2.034], [9.6, 8.414, 9.769], [8.919, 3.853, 0.301], [1.595, 2.255, 7.915], [5.094, 6.261, 8.655], [7.571, 9.197, 1.798], [2.417, 3.122, 3.446], [8.889, 2.677, 5.337], [2.195, 7.749, 1.147], [2.884, 8.359, 3.731], [3.292, 2.737, 0.433], [9.255, 0.857, 9.147], [1.33, 0.77, 5.271]], "B": [[2.052, 4.925, 6.789], [6.807, 0.144, 7.886], [5.382, 1.858, 6.772], [0.657, 9.253, 3.438], [10.256, 3.959, 3.526], [7.15, 7.945, 4.338], [0.826, 9.906, 0.033], [3.038, 10.135, 7.208], [3.57, 5.939, 5.071], [9.137, 8.908, 6.978], [7.982, 1.702, 1.147], [4.939, 4.528, 3.737], [9.323, 6.558, 7.764], [0.723, 3.476, 1.271], [8.592, 4.168, 7.745], [3.42, 5.584, 0.341], [4.205, 3.422, 8.362]], "Li": [[7.096, 2.612, 8.448], [8.826, 5.915, 5.34], [0.94, 5.583, 9.395]], "O": [[2.141, 9.037, 7.355], [1.417, 9.481, 4.591], [8.892, 2.054, 0.193], [1.932, 2.899, 1.632], [6.297, 4.219, 3.476], [1.765, 0.453, 10.257], [4.709, 2.134, 5.666], [2.996, 4.93, 5.754], [3.999, 3.73, 3.27], [5.827, 9.185, 1.477], [3.895, 4.349, 0.567], [4.334, 6.562, 10.253], [2.141, 6.066, 0.5], [7.59, 9.065, 3.597], [7.28, 2.778, 1.617], [8.303, 8.091, 0.598], [1.452, 3.782, 7.102], [3.868, 0.024, 8.323], [0.364, 3.972, 0.084], [3.528, 8.903, 0.59], [2.519, 1.574, 4.221], [0.983, 8.496, 0.008], [2.199, 0.968, 6.811], [9.621, 6.751, 9.071], [7.526, 0.829, 8.807], [9.91, 9.885, 3.157], [9.154, 5.308, 7.2], [5.242, 2.605, 7.956], [6.327, 0.872, 6.783], [7.796, 1.676, 4.328], [9.868, 10.148, 0.062], [9.216, 7.515, 6.782], [7.787, 0.508, 1.675], [8.272, 5.267, 1.215], [8.838, 9.683, 5.943], [7.694, 6.7, 3.984], [6.506, 9.22, 7.905], [4.454, 7.39, 7.432], [8.263, 4.06, 9.046], [4.032, 9.86, 6.005], [4.303, 4.735, 8.268], [6.264, 6.627, 1.613], [4.717, 5.712, 4.38], [10.066, 3.492, 2.219], [3.544, 7.295, 2.423], [5.315, 1.285, 3.221], [1.132, 4.163, 3.947], [3.074, 2.753, 8.986], [10.131, 1.462, 5.113], [1.791, 6.103, 7.462], [9.163, 4.141, 4.328], [6.256, 8.096, 5.308], [9.378, 9.369, 8.248], [1.327, 8.307, 2.667], [6.741, 6.403, 9.065], [0.03, 1.788, 8.331], [3.016, 7.223, 5.151], [4.149, 1.186, 0.702], [3.826, 9.793, 3.387], [8.223, 3.194, 6.859]]}}, "structure_relaxed_by_dft": {"cubic_cell_side_angstrom": 10.381, "positions_angstrom": {"Al": [[6.647, 2.419, 3.208], [4.841, 7.685, 1.277], [2.708, 7.512, 6.972], [4.178, 0.794, 4.608], [7.244, 5.608, 2.695], [3.417, 10.302, 9.959], [7.463, 6.545, 0.217], [5.367, 8.766, 6.648], [8.74, 0.086, 4.388], [4.761, 0.108, 2.036], [9.605, 8.416, 9.784], [8.915, 3.85, 0.323], [1.589, 2.257, 7.91], [5.088, 6.265, 8.655], [7.568, 9.199, 1.8], [2.427, 3.127, 3.437], [8.888, 2.674, 5.347], [2.196, 7.735, 1.155], [2.893, 8.368, 3.735], [3.276, 2.712, 0.421], [9.256, 0.847, 9.147], [1.336, 0.784, 5.263]], "B": [[2.039, 4.93, 6.789], [6.799, 0.141, 7.9], [5.394, 1.87, 6.769], [0.66, 9.261, 3.438], [10.254, 3.953, 3.522], [7.154, 7.954, 4.346], [0.828, 9.91, 0.053], [3.036, 10.149, 7.21], [3.572, 5.949, 5.075], [9.136, 8.918, 6.981], [8.004, 1.695, 1.141], [4.947, 4.54, 3.734], [9.331, 6.56, 7.767], [0.722, 3.469, 1.263], [8.594, 4.167, 7.76], [3.423, 5.562, 0.343], [4.197, 3.433, 8.355]], "Li": [[7.091, 2.618, 8.469], [8.841, 5.919, 5.347], [0.942, 5.578, 9.388]], "O": [[2.135, 9.049, 7.363], [1.428, 9.497, 4.589], [8.913, 2.048, 0.185], [1.931, 2.886, 1.633], [6.306, 4.228, 3.468], [1.776, 0.448, 10.288], [4.726, 2.144, 5.655], [2.992, 4.939, 5.757], [4.001, 3.749, 3.262], [5.825, 9.186, 1.476], [3.889, 4.32, 0.553], [4.344, 6.545, 10.264], [2.145, 6.053, 0.51], [7.592, 9.076, 3.599], [7.318, 2.787, 1.621], [8.301, 8.093, 0.601], [1.447, 3.778, 7.096], [3.864, 0.035, 8.33], [0.364, 3.971, 0.076], [3.526, 8.882, 0.576], [2.532, 1.58, 4.217], [0.978, 8.492, 0.027], [2.203, 0.98, 6.802], [9.623, 6.76, 9.08], [7.523, 0.822, 8.828], [9.911, 9.887, 3.156], [9.165, 5.305, 7.208], [5.238, 2.617, 7.953], [6.333, 0.876, 6.792], [7.796, 1.677, 4.333], [9.87, 10.151, 0.068], [9.222, 7.522, 6.782], [7.79, 0.502, 1.671], [8.28, 5.281, 1.216], [8.841, 9.697, 5.945], [7.705, 6.709, 3.99], [6.491, 9.219, 7.913], [4.441, 7.395, 7.432], [8.262, 4.061, 9.065], [4.041, 9.87, 6.001], [4.288, 4.748, 8.262], [6.271, 6.637, 1.621], [4.727, 5.718, 4.395], [10.06, 3.494, 2.208], [3.548, 7.293, 2.432], [5.33, 1.293, 3.216], [1.131, 4.155, 3.939], [3.059, 2.754, 8.981], [10.137, 1.467, 5.1], [1.775, 6.11, 7.464], [9.156, 4.135, 4.327], [6.254, 8.107, 5.313], [9.371, 9.374, 8.26], [1.335, 8.31, 2.672], [6.739, 6.408, 9.062], [0.035, 1.763, 8.326], [3.01, 7.235, 5.153], [4.151, 1.173, 0.7], [3.835, 9.804, 3.382], [8.221, 3.193, 6.868]]}}, "run_times": ["melt and quench on the learned potential PET-MAD-S 1.6 (with VASP's single points, to correct its pressure), 6 runs (97 to 102 atoms): 5,328 to 11,191 s each on 4 vCPUs (AMD EPYC).", "r²SCAN+rVV10 relaxation in VASP, 6 runs (97 to 102 atoms): 244 to 398 s each on 16 vCPUs (AMD EPYC, Intel Xeon).", "r²SCAN response to a field in VASP, 4 runs (97 to 102 atoms): 649 to 1,079 s each on 16 vCPUs (AMD EPYC).", "r²SCAN+rVV10 force constants in VASP, 4 runs (97 to 102 atoms): 306 to 561 s each on 16 vCPUs (AMD EPYC, Intel Xeon).", "r²SCAN+rVV10 elastic constants in VASP, 6 runs (97 to 102 atoms): 533 to 837 s each on 16 vCPUs (AMD EPYC, Intel Xeon).", "HSE06 levels in VASP, 4 runs (97 to 102 atoms): 81 to 112 s each on 16 vCPUs (AMD EPYC, Intel Xeon).", "r²SCAN optical spectrum in VASP, 4 runs (97 to 102 atoms): 265 to 402 s each on 16 vCPUs (AMD EPYC, Intel Xeon)."]}